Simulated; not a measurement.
{"formula": "VCoAl5", "space_group": "P4/mmm", "property": "plasma frequency and Fermi velocity", "method": {"name": "r²SCAN", "program": "The DFT code and BoltzTraP2 26.3.1", "known_error": "In our tests on 28 metals, its plasma frequencies missed the measured ones by 13% in the median and were mostly too high, most of all in the magnets Fe and FeSn, at 1.7 and 2.6 times the measured."}, "notes": ["BoltzTraP2 interpolated the bands from 648 irreducible k-points. The sums over the Fermi surface are at 300 K, without spin–orbit coupling. The plasma frequency is Drude's, unscreened. All electrons are taken to have one mean free path λ, which isn't calculated. Correlations that make electrons heavier are left out.", "These are the figures of the magnetic order that is given, and can change much with that order.", "The remaining notes are on the crystal's structure and ground state.", "r²SCAN puts the magnetic metals Cr, Fe and Co too low in energy beside many of their compounds, so one that has been made can seem unstable, most of all where that element is among its competing phases.", "r²SCAN can give a metal moments that are too large, or that the real one lacks, and can choose the wrong order."], "structure": {"cell": {"a": 4.045, "c": 6.334}, "sites": [["V", "1a", 0, 0, 0], ["Co", "1b", 0, 0, 0.5], ["Al", "1c", 0.5, 0.5, 0], ["Al", "4i", 0, 0.5, 0.2932]], "relaxed_in": "r²SCAN", "starting_structure": "a calculated one from the Alexandria database"}, "values": {"plasma_frequency_eV": 3.12, "rms_fermi_velocity_1e5_m_per_s": 4.37, "resistivity_times_mean_free_path_1e-16_ohm_m2": 23.1, "lowest_plasma_frequency_eV": 2.91, "highest_plasma_frequency_eV": 3.22, "resistivity_times_mean_free_path_along_best_axis_1e-16_ohm_m2": 22.1, "resistivity_times_mean_free_path_along_worst_axis_1e-16_ohm_m2": 25.2}, "ground_state": {"method": "r²SCAN", "program": "dft", "energy_above_hull_meV_per_atom": 65, "magnetic_order": "antiferromagnetic"}, "notes_on_the_results": {"notes": ["The plasma frequency is 3.22 eV in the ab plane and 2.91 along c, with a root mean square of 3.12. On their own k-mesh, these sums have 0.29 states per eV and atom at the Fermi level.", "The resistivity times λ is 22.1 × 10⁻¹⁶ Ω m² in the ab plane and 25.2 along c, with a harmonic mean of 23.1."]}, "run_times": {"this_property": ["r²SCAN single point with band energies, 7 runs (14 atoms, 432 k-points, spin-polarised): from 12 s (bands at 45 k-points) to 21 s (bands at 320 k-points) on 16 vCPUs (AMD EPYC), summing to 2.0 min.", "BoltzTraP2, band interpolation and Boltzmann transport, 4 runs (14 atoms, 10 bands): from 4 s (45 irreducible k-points) to 7 s (648 irreducible k-points) on 4 vCPUs (AMD EPYC), summing to 22 s.", "Together these used 34 vCPU-minutes."]}}